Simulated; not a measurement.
{"formula": "Fr2CrBr4", "space_group": "I4/mmm", "property": "band gap", "method": {"name": "HSE06, without phonons or spin–orbit coupling", "program": "dft", "known_error": "In our tests on 44 magnetic insulators of 3d metals, HSE06 missed the measured gap, mostly an edge of absorption, by 0.7 eV on average, and was usually too wide."}, "notes": ["The least direct gap is taken within one spin.", "HSE06 can hold up moments and open a false gap in a compound that is really a metal, as many with one d electron or a mixed valence are.", "HSE06 with spin–orbit coupling isn't set up here for magnets.", "Spin–orbit coupling, which is left out, may change this gap.", "Coordinates of k are in the reciprocal axes of the conventional cell.", "The remaining notes are on the crystal's structure and ground state.", "Rough estimates, from structures that learned potentials relaxed, put some other structures of this formula higher, and DFT didn't calculate them.", "Nearly all the compounds of Fr from which the hull is built are copies of like elements' compounds, so a missing competing phase is likelier than usual.", "r²SCAN+U+rVV10 can choose the wrong magnetic order, or give one to a crystal that really has none."], "caution": "The crystal's structure or ground state is in some doubt; see the notes after the results.", "structure": {"cell": {"a": 5.418, "c": 17.544}, "sites": [["Fr", "4e", 0, 0, 0.3573], ["Cr", "2a", 0, 0, 0], ["Br", "4c", 0, 0.5, 0], ["Br", "4e", 0, 0, 0.1475]], "relaxed_in": "r²SCAN+U+rVV10 (U = 1 eV on Cr)", "starting_structure": "a guess, made by putting other elements into another crystal's structure, with its cell estimated from like compounds, by learned potentials and a fit to DFT's volumes"}, "values": {"band_gap_eV": 0.55, "gap_type": "indirect", "valence_top_at": "zone-boundary point k = (0.5, 0.5, 0.5)", "conduction_bottom_at": "Γ", "least_direct_gap_eV": 1.81, "least_direct_gap_at": "zone-boundary point k = (0.5, 0.5, 0.5)", "band_gap_with_spin_orbit_eV": null, "sizes_of_the_largest_moments_within_atomic_spheres_μB": {"Cr": 3.6}}, "ground_state": {"method": "r²SCAN+U+rVV10", "program": "dft", "energy_above_hull_meV_per_atom": 17, "band_gap_eV": 0.0, "band_gap_with_spin_orbit_eV": 0.0, "magnetic_order": "ferromagnetic", "kind_of_order_is_decided_in_this_method": false}, "notes_on_the_results": {"notes": ["Both edges belong to the majority spin.", "The structure was relaxed as a metal's, since r²SCAN+U+rVV10 leaves it no gap.", "The remaining notes are on the crystal's structure and ground state.", "The magnetic order is undecided, since the lowest states are too close to rank with confidence.", "The Cr ions lie on a symmetry axis and, by a rough count from the net moment, may have their d level partly filled, and no run started from a Jahn–Teller distortion that alternates from ion to ion. So r²SCAN+U+rVV10 could have missed a gap that needs such a distortion, or an order of the orbitals or charges.", "The crystal comes out as a metal with its U, which suits insulators: a U favours moments, and an order of charges or orbitals that would open a gap can be missed."]}, "run_times": {"this_property": ["HSE06 single point with band energies, 3 runs (7 atoms, 75 k-points, spin-polarised): from 24 s (bands at 3 k-points) to 29 s (bands at 4 k-points) on 32 vCPUs (Intel Xeon), summing to 79 s.", "PBEsol+U single point, 2 runs (7 atoms, 9 k-points, spin-polarised): 7 s each on 4 vCPUs (Intel Xeon).", "PBEsol+U search for the lowest filling of the orbitals (7 atoms, 9 k-points, spin-polarised, light settings): 16 s on 4 vCPUs (Intel Xeon).", "Together these used 44 vCPU-minutes."]}}